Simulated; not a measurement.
{"formula": "Mn2Os(CN)6", "space_group": "P-31m", "property": "electric field gradients and quadrupole couplings", "method": {"name": "r²SCAN", "program": "dft", "known_error": "These runs use the DFT code's usual PAW data, as the ground state did."}, "notes": ["The gradients are for atoms at rest. Vzz is the tensor's principal value of largest size. A coupling is the size of eQVzz/h, for the isotope's tabulated quadrupole moment Q (Stone, IAEA, INDC(NDS)-0833, 2021).", "Spin–orbit coupling is left out, which can move the gradients at and beside Os. In our tests it moved some heavy elements' by next to nothing, and Bi's in Bi₂Se₃ by over half.", "We haven't compared a gradient at Os with measurement, so the known error doesn't cover it.", "The gradients are those of the magnetic state, whose order, uneven filling of the orbitals or slight distortion can give a site a gradient or an asymmetry that the structure's symmetry forbids. Where it makes a site's atoms differ, the largest is given. An NQR line leaves out the hyperfine field of that order, which would split it.", "The remaining notes are on the crystal's structure and ground state.", "r²SCAN can choose the wrong magnetic order, or give one to a crystal that really has none."], "caution": "The crystal's structure or ground state is in some doubt; see the notes after the results.", "values": {"sites": {"Mn": {"Vzz_1e21_V_per_m2": 0.139, "asymmetry": 0.0, "isotope": "55Mn", "quadrupole_coupling_size_MHz": 1.11, "highest_NQR_line_MHz": 0.332}, "Os": {"Vzz_1e21_V_per_m2": -9.23, "asymmetry": 0.0, "Vzz_axis": "along c", "isotope": "189Os", "quadrupole_coupling_size_MHz": 192, "highest_NQR_line_MHz": 95.9}, "C": {"Vzz_1e21_V_per_m2": -6.89, "asymmetry": 0.15}, "N": {"Vzz_1e21_V_per_m2": -4.97, "asymmetry": 0.0, "isotope": "14N", "quadrupole_coupling_size_MHz": 2.45, "highest_NQR_line_MHz": 1.84}}}, "structure": {"cell": {"a": 6.053, "c": 6.707}, "sites": [["Mn", "2c", "1/3", "2/3", 0], ["Os", "1b", 0, 0, 0.5], ["C", "6k", 0.2582, 0, 0.313], ["N", "6k", 0.3916, 0, 0.1856]], "relaxed_in": "r²SCAN", "starting_structure": "a calculated one from the Open Quantum Materials Database"}, "ground_state": {"method": "r²SCAN", "program": "dft", "energy_above_hull_meV_per_atom": 130, "magnetic_order": "antiferromagnetic"}, "notes_on_the_results": {"notes": ["By Löwdin's projections in the DFT code, Os's d orbitals hold 6.71 electrons, and dxy + dx²−y² − (dxz + dyz)/2 − dz² is +0.03, with z along the axis of Vzz. These counts move charge from anions to cations, so they compare only between sites with like neighbours, and to about 0.03 electron. A positive imbalance makes Vzz more positive, but uneven p orbitals, which aren't counted, often outweigh it.", "The remaining notes are on the crystal's structure and ground state.", "Without a U, the gap in r²SCAN of a compound with moments on an open d shell can be several times too narrow."]}, "run_times": {"this_property": ["r²SCAN single point with electric field gradients (30 atoms, 96 k-points, spin-polarised): 92 s on 4 vCPUs (Intel Xeon).", "r²SCAN single point (30 atoms, 96 k-points, spin-polarised): 17 s on 16 vCPUs (AMD EPYC).", "Together these used 11 vCPU-minutes."]}}